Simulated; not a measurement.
{"formula": "Ca4InN", "space_group": "Cmcm", "property": "relaxed structure and formation energy", "method": {"name": "r²SCAN+rVV10", "program": "dft", "known_error": "On layered crystals in our tests, it missed measured formation enthalpies by 0.08 eV per atom and volumes by 1.9% on average. Its competing phases and elements may have used any of our builds. Put on one zero, their energies agreed within 0.13 meV per atom in nine of ten, but about one magnetic run in fifty ended in another state."}, "notes": ["A learned potential took the relaxation's first steps, and DFT finished it. No distortion of lower symmetry was looked for, except any that an order of spins or orbitals brings, so the crystal may be unstable against one.", "The hull is built from a list of measured and predicted phases of these elements, in the same method. Most of those were relaxed by a learned potential and then loosely by DFT, which in a few left the potential's cell as it was.", "The states at the Fermi level are averaged over about 0.1 eV.", "A label such as Ca1 counts that element's sites, in the structure's order.", "The formation energy is relative to fcc Ca, fcc In and N₂ molecules.", "Our list of phases has no other structure of this formula, so none was compared.", "r²SCAN+rVV10 can give a metal moments that are too large, or that the real one lacks, and can choose the wrong order."], "caution": "Some of these results are doubtful; see the notes after them.", "structure": {"cell": {"a": 5.056, "b": 17.8, "c": 7.012}, "sites": [["Ca", "4a", 0, 0, 0], ["Ca", "4c", 0, 0.4146, 0.25], ["Ca", "8f", 0, 0.1826, 0.5111], ["In", "4c", 0, 0.6186, 0.25], ["N", "4c", 0, 0.9061, 0.25]], "relaxed_in": "r²SCAN+rVV10", "before_relaxation": {"source": "a calculated one from the Alexandria database", "space_group": "Cmcm", "cell": {"a": 5.123, "b": 17.988, "c": 7.062}, "sites": [["Ca", "4a", 0, 0, 0], ["Ca", "4c", 0, 0.4139, 0.25], ["Ca", "8f", 0, 0.1822, 0.5107], ["In", "4c", 0, 0.6193, 0.25], ["N", "4c", 0, 0.9059, 0.25]]}}, "values": {"formation_energy_eV_per_atom": -0.717, "energy_above_hull_meV_per_atom": 13, "cohesive_energy_eV_per_atom": 3.43, "band_gap_eV": 0.0, "states_at_fermi_level_per_eV_per_atom": 0.35, "unenhanced_sommerfeld_coefficient_mJ_per_K2_per_mol_of_atoms": 0.82, "density_g_per_cm3": 3.04, "volume_Å3_per_atom": 26.3, "magnetic_order": "ferromagnetic", "kind_of_order_is_decided_in_this_method": false, "net_moment_μB_per_formula_unit": 0.11, "dimensions_of_bonding": 2, "is_polar": false, "nearest_neighbours_Å": {"Ca–N": 2.3, "Ca–In": 3.32}, "neighbours": {"Ca1": "2 N at 2.42 Å (180° apart), 8 Ca (2 at 3.25, 4 at 3.43 and 2 at 3.51 Å) and 4 In at 3.73 Å", "Ca2": "2 N at 2.53 Å (173° apart), 8 Ca (4 at 3.43 and 4 at 3.49 Å) and 3 In (2 at 3.56 and 1 at 3.63 Å)", "Ca3": "1 N at 2.30 Å, 7 Ca at 3.25 to 3.66 Å and 3 In (2 at 3.32 and 1 at 3.91 Å)", "In": "13 Ca at 3.32 to 3.91 Å", "N": "6 Ca (2 at 2.30, 2 at 2.42 and 2 at 2.53 Å) [NCa₆ octahedron, angles 87 to 93°]"}, "lowest_mixture_of_other_formulas": [{"formula": "Ca6In2N", "space_group": "Fm-3m", "share_of_atoms": 0.75, "formation_energy_eV_per_atom": -0.662, "structure_is_from": "Alexandria"}, {"formula": "Ca2N", "space_group": "R-3m", "share_of_atoms": 0.25, "formation_energy_eV_per_atom": -0.931, "structure_is_from": "the Materials Project"}], "energy_above_that_mixture_meV_per_atom": 13}, "notes_on_the_results": {"notes": ["In a separate calculation of its elastic constants at 0 K, a strain lowered the structure's energy, so it came out mechanically unstable. These values are for it undistorted.", "The strongest bonds, judged by their lengths, form layers, and the shortest contact between those is Ca–Ca at 3.49 Å.", "The relaxed crystal is itself among the listed phases, one from Alexandria.", "The magnetic order is undecided, since no order with opposed spins was tried.", "The Ca–Ca contact of 3.49 Å isn't counted as a bond, but is at most 5% longer than the bonds in Ca metal, so the crystal's bonding may well be three-dimensional after all."]}, "run_times": {"relaxation_and_ground_state": ["The learned potential PET-MAD, first guess at the structure, which DFT may not use (12 atoms): 13 s on 4 vCPUs (AMD EPYC).", "r²SCAN+rVV10 single point, 4 runs (12 atoms): from 11 s (135 k-points, light settings) to 36 s (135 k-points, spin-polarised, light settings) on 4 vCPUs (Intel Xeon), summing to 99 s.", "r²SCAN+rVV10 single point, 2 runs (12 atoms, spin-polarised): 11 s (135 k-points, light settings) and 48 s (320 k-points) on 16 vCPUs.", "r²SCAN+rVV10 relaxation (12 atoms, 144 k-points, spin-polarised, 5 steps): 18 s on 16 vCPUs (AMD EPYC).", "r²SCAN+rVV10 relaxation (12 atoms, 144 k-points, 7 steps): 4 s on one H100 GPU.", "r²SCAN+rVV10 single point with band energies (12 atoms, 320 k-points, bands at 152 k-points, spin-polarised): 5 s on one H100 GPU.", "Together these used 28 vCPU-minutes and 9 s of an H100."]}}